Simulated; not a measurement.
{"formula": "Ba2HfZrN4", "space_group": "P4mm", "property": "effective masses", "method": {"name": "r²SCAN without spin–orbit coupling or phonons, as the bare bands' conductivity masses, averaged over each edge's carriers at 300 K", "program": "The DFT code and BoltzTraP2 26.3.1", "known_error": "In our tests against HSE06 with spin–orbit coupling, r²SCAN's mean masses were 8% off for the electrons of 12 semiconductors and 13% off for the holes of nine, which were mostly too light."}, "notes": ["A carrier's mass is the harmonic mean over directions.", "The distance to the next band is the least at one k-point, among the states within 0.1 eV of the edge.", "Values are capped at 50 mₑ. A heavier mass is only rough, and the interpolation's noise can make it far too light.", "The remaining notes are on the crystal's structure and ground state.", "The gap in r²SCAN is typically 20 to 30% too narrow, by our tests."], "values": {"electron_mass_mₑ": 0.34, "electron_masses_by_direction_mₑ": {"in the ab plane": 0.22, "along c": "over 50"}, "electron_density_of_states_mass_mₑ": 1.0, "effective_density_of_conduction_states_at_300_K_per_cm3": 2.6e+19, "conduction_bottom_at": "Γ", "distance_to_the_next_conduction_band_eV": 0.23, "hole_mass_mₑ": 0.67, "hole_masses_by_direction_mₑ": {"in the ab plane": 0.47, "along c": 4.2}, "hole_density_of_states_mass_mₑ": 2.0, "effective_density_of_valence_states_at_300_K_per_cm3": 7.3e+19, "valence_top_at": "Z", "distance_to_the_next_valence_band_eV": 0.0}, "structure": {"cell": {"a": 4.15, "c": 8.404}, "sites": [["Ba", "1a", 0, 0, 0], ["Ba", "1b", 0.5, 0.5, 0.3034], ["Hf", "1a", 0, 0, 0.5603], ["Zr", "1b", 0.5, 0.5, 0.7336], ["N", "1a", 0, 0, 0.3248], ["N", "1b", 0.5, 0.5, 0.9701], ["N", "2c", 0.5, 0, 0.6427]], "relaxed_in": "r²SCAN", "starting_structure": "a calculated one from the Open Quantum Materials Database"}, "ground_state": {"method": "r²SCAN", "program": "dft", "energy_above_hull_meV_per_atom": 0, "magnetic_order": "none"}, "notes_on_the_results": {"notes": ["The conduction band comes within 0.02 eV of its bottom at Z too.", "Electrons, whose edge lies at Γ: 0.22 mₑ in the ab plane and 860 along c, with a harmonic mean of 0.34. Their band comes within 0.02 eV of that edge at Z, where the gap counts as direct. Their density-of-states mass, with all bands and valleys, is 1.02 mₑ. At the edge's own wavevector, the next band lies 0.27 eV higher. Among the states within 0.1 eV of the edge, that vertical distance falls to about 0.23 eV.", "Two bands meet at the valence top."]}, "run_times": {"this_property": ["r²SCAN single point with band energies, 3 runs (8 atoms, 64 k-points): from 10 s (bands at 1 k-point) to 33 s (bands at 162 k-points) on 4 vCPUs (AMD EPYC), summing to 55 s.", "r²SCAN single point with band energies, 4 runs (8 atoms, 64 k-points): from 8 s (bands at 244 k-points) to 11 s (bands at 320 k-points) on 16 vCPUs (AMD EPYC), summing to 38 s.", "BoltzTraP2, band interpolation and Boltzmann transport (8 atoms, 6 bands, 675 irreducible k-points): 24 s on 4 vCPUs (AMD EPYC).", "Together these used 15 vCPU-minutes."]}}